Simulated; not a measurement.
{"formula": "Fe2Ni3Rh", "space_group": "Cmmm", "property": "orbital make-up of the electronic states", "method": {"name": "r²SCAN, with Löwdin's projections of the states", "program": "our DFT code", "known_error": "In our tests on 61 crystals, our DFT code and VASP agreed within 0.05 eV on a centre and 1 point on a share nine times in ten, but another choice of orbitals often changes a share by 10 to 60% of itself, and typically moves a centre by 0.1 eV, or by 0.3 for an early metal's d and 0.7 for a metal's p."}, "notes": ["Our DFT code projects the states on free atoms' orbitals, made orthogonal by Löwdin's method, and our own script averages over energy, so counts and shares are approximate.", "A shell's centre is the mean energy of the middle 80% of its filled states, over all its element's atoms, and its marks are the means around their 10% and 90% points. Its count includes its share of the bonds, so a formally empty shell has one too.", "Energies are from the Fermi level, and states are counted down to −12 eV. A shell may have gaps between its marks, so its centre is a mean and needn't be a level. Weight in a distant band can pull a mark far out, and the centre too.", "Densities of states are of both spins, and are converged to about 5%, except beside narrow peaks and in dips. Those at the Fermi level are averaged over about 0.1 eV, so beside a steep edge they take in its tail.", "The rest of the states lies in shells that aren't named, such as most elements' outer s, or in no orbital, as between the atoms. Most metals' empty p shells aren't projected on, so their neighbours' counts and shares take in part of that weight.", "The remaining notes are on the crystal's structure and ground state.", "r²SCAN puts the magnetic metals Cr, Fe and Co too low in energy beside many of their compounds, so one that has been made can seem unstable, most of all where that element is among its competing phases.", "r²SCAN can give a metal moments that are too large, or that the real one lacks, and can choose the wrong order."], "caution": "The crystal's structure or ground state is in some doubt; see the notes after the results.", "values": {"filled_shells": {"Fe 3d": {"electrons_per_atom": 6.6, "centre_eV": -3.45, "lower_mark_eV": -5.3, "upper_mark_eV": -1.2}, "Ni 3d": {"electrons_per_atom": 8.8, "centre_eV": -2.36, "lower_mark_eV": -4.3, "upper_mark_eV": -1.0}, "Rh 4d": {"electrons_per_atom": 8.4, "centre_eV": -3.13, "lower_mark_eV": -5.4, "upper_mark_eV": -0.9}}, "states_at_the_fermi_level_per_eV_per_atom": 0.62, "mean_states_per_eV_per_atom_in_ranges_from_the_fermi_level": {"−1.5 to 0 eV": 1.27, "−0.3 to 0 eV": 0.46, "0 to 0.3 eV": 0.7, "0 to 1.5 eV": 0.91}, "shares_at_the_fermi_level_percent": {"Ni 3d": 35, "Fe 3d": 35, "Rh 4d": 14, "the rest": 15}, "states_at_the_fermi_level_per_eV_per_atom_of_its_element": {"Fe 3d": 0.66, "Ni 3d": 0.44, "Rh 4d": 0.52}}, "structure": {"cell": {"a": 3.609, "b": 10.78, "c": 3.601}, "sites": [["Fe", "4i", 0, 0.3343, 0], ["Ni", "2c", 0.5, 0, 0.5], ["Ni", "4j", 0, 0.1687, 0.5], ["Rh", "2a", 0, 0, 0]], "relaxed_in": "r²SCAN", "starting_structure": "a calculated one from the Alexandria database"}, "ground_state": {"method": "r²SCAN", "program": "our DFT code", "energy_above_hull_meV_per_atom": 48, "magnetic_order": "ferromagnetic"}, "notes_on_the_results": {"notes": ["Within 1.5 eV of the Fermi level the density of states, per eV and atom and averaged over about 0.1 eV, is highest (2.41) at the lower end of that range. Within 1.5 eV of the Fermi level it is lowest (0.41) at −0.20 eV.", "The remaining notes are on the crystal's structure and ground state.", "The ground state leaves out spin–orbit coupling, which is strong on Rh, and can change or remove the moments, and with them the order and any gap."]}, "run_times": {"this_property": ["Our DFT code, r²SCAN single point with density of states (6 atoms, 10×10×10 k-mesh, 6,498-point k-mesh for the density of states, spin-polarised): 65 s on 16 vCPUs (AMD EPYC)."]}}